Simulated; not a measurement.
{"material": "amorphous SiO₂/largely crystalline HfO₂ with an oxide layer of U", "family": "dipole layers between amorphous silica and largely crystalline hafnia", "design": {"dopant": "U", "codopant": null, "share": 50}, "added_cations_1e14_per_cm2": {"U": 7.26}, "method": "Learned potentials made this structure. NEP89 quenched the two films, and PET-MAD relaxed them, and then, with every mass set to 25 u, melted the middle of the stack at 5000 K, held it at 3200 K for 4.5 ps, cooled it to 1400 K in 9 ps and then to 100 K, and relaxed it. r²SCAN at 500 eV (PAW, Γ point, dipole correction) then relaxed it for up to 12 steps, towards 0.12 eV/Å. Atoms tagged 0 stayed where the potentials put them, and those tagged 2 moved as one body. The undoped stacks' and crystalline oxides' values were calculated beforehand in the DFT code, with the same PAW files. A threshold shift is the vacuum step of a blank, which is the same stack with a layer of HfO₂, less this stack's.", "check_against_measurements": "This method missed its check: for six elements, differences between mean shifts were 0.32 V off, where 0.25 was allowed and predicting no change gives 0.44. That supports a large change's direction, and not its size. The other quantities are unchecked. No measured shift was compared for U.", "limits": "There is no silicon channel, gate metal or fixed charge, and the layer was put at the interface by hand. The potentials have no explicit long-range electrostatics. PET-MAD's energies favour large dipoles more than r²SCAN's do, so it probably exaggerates differences between layers. The slab's free faces can set its gap. The melt's height is fixed by an assumed volume for each oxide, which the added thickness mostly repeats.", "note": "This is one small glass. Its step scatters from glass to glass by 0.6 to 1.2 V, depending on the layer, so only the mean of many is a prediction. A state's shares are as the DFT code divides it among the atoms, and another division would give other shares.", "zero_of_the_shifts": "The blank only adds HfO₂ to HfO₂, which should shift nothing, yet its vacuum step lies 0.26 ± 0.05 V from that of the stack with no layer, for an unknown cause. So the zero of these shifts is unsure by about that much, and those from the blank were mostly more negative than the measured ones.", "threshold_shift_of_all_cells_V": {"mean": -0.264, "standard_error": 0.067, "cells": 119, "mean_from_the_stack_with_no_layer": -0.005}, "r2SCAN": {"vacuum_step_hafnia_less_silica_eV": -0.906, "slab_gap_eV": 1.553, "highest_filled_state_shares": {"Si": 0.0, "O": 0.75, "Hf": 0.01, "U": 0.24}, "lowest_empty_state_shares": {"Si": 0.0, "O": 0.11, "Hf": 0.01, "U": 0.88}, "threshold_shift_V": -0.889, "largest_force_left_eV_per_angstrom": 0.113, "dopants": {"U": {"effective_coordination_number": 4.43, "oxygen_bond_angstrom": 2.007, "share_of_its_oxygens_on_Si": 0.0, "share_of_its_oxygens_on_Hf": 0.59}}, "Si_O_Si_bridges": 48, "oxygens_on_one_Si": 0, "O_O_bonds": 0}, "structure_from_the_learned_potentials": {"cell_angstrom": [10.5, 10.5, 31.0], "elements": "Si O O Si O O Si O O O O O O O O O O O Si Si O Si O O O O Si Si O O Si O O Si Si O Si O Si Si O O O O Si Si O O O O O O O Si Si O O O Si Si Si O O Si O O O Si O O O Si O O O O Hf O O O O Hf O O O O Hf O O O O O O Hf O Hf O O Hf O O O O Hf Hf Hf Hf Hf O Hf Hf Hf Hf O Hf Hf Hf O Hf O O O O Hf O Hf O O O O O O O O O O Hf O O Hf O Hf O O O O O O U O U U O O U O O O U O U O O O O O O O O O O O U O O U", "tags": "00100110100011011001000010011011101100100111100001101101110010010111010111121121111211222212122221221222112121112122112211122111221212221122211211111111111111111111111111111111", "positions_angstrom": [[9.808, 4.388, 6.28], [6.827, 3.411, 8.074], [9.712, 6.672, 12.338], [0.954, 9.727, 6.728], [6.502, 7.398, 5.732], [4.89, 6.736, 10.158], [2.992, 4.51, 9.443], [2.878, 5.903, 8.636], [8.606, 7.613, 10.057], [0.759, 0.532, 5.742], [5.803, 4.938, 6.284], [9.678, 7.114, 7.736], [8.73, 3.562, 17.984], [4.334, 1.114, 11.836], [9.866, 4.404, 7.895], [3.024, 8.346, 9.482], [9.665, 1.276, 12.223], [4.779, 7.23, 7.569], [6.358, 0.833, 6.716], [8.671, 0.238, 11.455], [8.28, 4.0, 5.886], [10.03, 7.358, 6.172], [0.396, 3.266, 5.788], [7.738, 0.859, 7.614], [6.34, 4.474, 10.376], [0.888, 8.255, 6.046], [6.811, 3.658, 6.478], [9.677, 7.905, 11.267], [2.429, 9.886, 11.522], [4.859, 0.7, 7.432], [10.452, 4.037, 9.336], [4.649, 5.738, 19.69], [6.029, 2.986, 12.534], [3.263, 0.778, 7.866], [5.82, 3.389, 9.307], [3.286, 4.829, 11.021], [3.914, 7.117, 8.912], [10.159, 9.804, 7.75], [5.865, 1.59, 11.604], [6.037, 6.415, 6.927], [4.265, 3.652, 8.893], [10.466, 3.862, 12.471], [5.974, 1.959, 10.034], [1.562, 3.841, 9.247], [4.148, 6.142, 11.49], [0.844, 1.93, 6.593], [7.196, 6.24, 8.086], [6.655, 10.052, 5.735], [10.175, 5.834, 5.606], [1.718, 1.912, 11.594], [9.886, 5.203, 10.32], [2.39, 1.992, 7.156], [0.717, 8.083, 10.772], [2.891, 0.873, 11.094], [7.415, 8.677, 6.129], [9.089, 9.252, 11.95], [10.044, 2.714, 10.181], [3.124, 0.956, 9.482], [9.21, 0.554, 8.262], [8.287, 7.394, 8.504], [0.16, 2.424, 11.667], [6.299, 2.237, 5.871], [8.869, 8.301, 5.485], [2.295, 8.39, 10.954], [10.222, 1.77, 7.792], [6.287, 0.464, 21.908], [5.322, 10.002, 17.15], [6.449, 4.506, 11.98], [7.6, 8.695, 7.771], [8.922, 0.315, 9.841], [2.43, 9.941, 7.396], [9.533, 5.11, 11.921], [2.708, 9.059, 17.889], [8.254, 8.449, 18.246], [3.429, 3.76, 15.237], [6.333, 8.987, 25.504], [6.762, 2.441, 18.483], [1.134, 7.769, 19.606], [2.835, 8.99, 25.506], [9.805, 5.32, 21.838], [6.04, 0.673, 19.456], [8.166, 1.145, 21.421], [9.641, 7.798, 21.116], [4.579, 6.584, 23.502], [2.747, 7.782, 21.474], [4.702, 8.769, 20.291], [4.578, 2.587, 25.078], [9.831, 6.548, 25.463], [1.081, 9.309, 23.693], [2.831, 3.735, 25.515], [4.981, 2.962, 20.054], [6.329, 1.294, 25.449], [10.278, 9.892, 17.742], [2.832, 10.424, 23.972], [1.074, 1.339, 23.493], [6.333, 10.425, 23.976], [4.577, 1.334, 23.492], [0.051, 7.144, 17.181], [9.832, 10.429, 23.979], [9.833, 8.992, 25.51], [7.796, 2.705, 20.244], [4.582, 9.307, 23.687], [8.082, 1.338, 23.496], [4.583, 7.841, 25.082], [1.068, 1.343, 21.401], [9.669, 3.891, 19.952], [1.079, 2.587, 25.083], [2.059, 4.532, 16.424], [6.326, 3.735, 25.506], [3.27, 4.108, 19.926], [8.075, 6.446, 21.453], [1.124, 6.448, 21.248], [8.084, 7.841, 25.083], [4.709, 1.347, 14.843], [6.33, 5.175, 23.982], [2.83, 5.176, 23.988], [4.621, 6.876, 21.346], [6.303, 4.279, 17.665], [1.082, 7.843, 25.088], [9.829, 1.296, 25.453], [8.003, 8.76, 15.128], [9.98, 2.591, 21.455], [3.174, 9.321, 15.429], [9.831, 5.178, 23.989], [8.085, 6.587, 23.501], [2.711, 9.225, 19.984], [9.863, 0.102, 21.934], [0.51, 8.664, 15.207], [8.082, 4.061, 23.696], [8.085, 9.31, 23.69], [2.66, 2.544, 21.082], [2.832, 6.548, 25.459], [6.751, 7.498, 20.34], [2.827, 1.293, 25.444], [1.08, 4.062, 23.701], [6.334, 6.545, 25.453], [6.512, 5.948, 18.666], [6.114, 4.742, 15.075], [4.577, 4.058, 23.69], [8.079, 2.589, 25.083], [9.829, 3.738, 25.515], [4.506, 1.245, 20.986], [2.862, 0.067, 21.803], [1.077, 6.59, 23.505], [0.202, 3.749, 16.325], [3.085, 7.307, 11.932], [7.938, 6.252, 17.097], [2.018, 1.254, 16.775], [8.395, 4.551, 16.086], [6.277, 5.605, 21.95], [6.392, 9.238, 18.95], [9.921, 9.019, 19.477], [0.987, 10.35, 20.019], [0.132, 2.194, 18.958], [2.204, 7.768, 16.18], [5.77, 7.666, 17.929], [9.871, 1.086, 15.493], [9.124, 5.882, 14.936], [9.28, 7.99, 16.096], [2.938, 5.361, 21.725], [5.362, 3.046, 15.163], [1.755, 6.169, 15.091], [2.746, 3.736, 18.105], [7.698, 2.811, 15.521], [5.339, 5.613, 12.48], [7.111, 0.584, 11.876], [2.79, 6.289, 17.341], [8.192, 10.056, 20.105], [8.082, 1.12, 17.73], [5.109, 2.1, 17.19], [7.989, 4.763, 12.349], [3.558, 0.525, 19.298], [10.099, 1.644, 17.171], [1.004, 4.886, 19.946], [8.198, 5.38, 19.75], [3.68, 0.423, 16.997]]}, "structure_after_r2SCAN": {"cell_angstrom": [10.5, 10.5, 31.0], "elements": "Si O O Si O O Si O O O O O O O O O O O Si Si O Si O O O O Si Si O O Si O O Si Si O Si O Si Si O O O O Si Si O O O O O O O Si Si O O O Si Si Si O O Si O O O Si O O O Si O O O O Hf O O O O Hf O O O O Hf O O O O O O Hf O Hf O O Hf O O O O Hf Hf Hf Hf Hf O Hf Hf Hf Hf O Hf Hf Hf O Hf O O O O Hf O Hf O O O O O O O O O O Hf O O Hf O Hf O O O O O O U O U U O O U O O O U O U O O O O O O O O O O O U O O U", "tags": "00100110100011011001000010011011101100100111100001101101110010010111010111121121111211222212122221221222112121112122112211122111221212221122211211111111111111111111111111111111", "positions_angstrom": [[9.808, 4.388, 6.28], [6.827, 3.411, 8.074], [9.717, 6.66, 12.343], [0.954, 9.727, 6.728], [6.502, 7.398, 5.732], [4.888, 6.702, 10.153], [2.992, 4.508, 9.441], [2.878, 5.903, 8.636], [8.612, 7.594, 10.058], [0.759, 0.532, 5.742], [5.803, 4.938, 6.284], [9.678, 7.114, 7.736], [9.318, 3.056, 17.772], [4.328, 1.098, 11.813], [9.866, 4.404, 7.895], [3.039, 8.348, 9.49], [9.636, 1.274, 12.208], [4.779, 7.23, 7.569], [6.358, 0.833, 6.716], [8.671, 0.21, 11.442], [8.28, 4.0, 5.886], [10.03, 7.358, 6.172], [0.396, 3.266, 5.788], [7.738, 0.859, 7.614], [6.333, 4.438, 10.392], [0.888, 8.255, 6.046], [6.811, 3.658, 6.478], [9.692, 7.883, 11.262], [2.424, 9.865, 11.525], [4.859, 0.7, 7.432], [10.463, 4.036, 9.331], [5.254, 5.165, 19.507], [6.101, 2.909, 12.498], [3.263, 0.778, 7.866], [5.817, 3.376, 9.306], [3.284, 4.812, 11.02], [3.914, 7.117, 8.912], [10.159, 9.804, 7.75], [5.863, 1.535, 11.557], [6.037, 6.415, 6.927], [4.265, 3.652, 8.893], [10.474, 3.825, 12.464], [5.966, 1.927, 9.998], [1.569, 3.826, 9.232], [4.162, 6.11, 11.498], [0.844, 1.93, 6.593], [7.196, 6.24, 8.086], [6.655, 10.052, 5.735], [10.175, 5.834, 5.606], [1.703, 1.881, 11.567], [9.931, 5.199, 10.333], [2.39, 1.992, 7.156], [0.731, 8.046, 10.764], [2.883, 0.846, 11.086], [7.415, 8.677, 6.129], [9.115, 9.237, 11.938], [10.035, 2.71, 10.164], [3.119, 0.939, 9.478], [9.21, 0.554, 8.262], [8.287, 7.394, 8.504], [0.153, 2.4, 11.644], [6.299, 2.237, 5.871], [8.869, 8.301, 5.485], [2.306, 8.366, 10.96], [10.222, 1.77, 7.792], [6.909, -0.102, 21.71], [5.913, 9.48, 16.918], [6.465, 4.468, 11.997], [7.6, 8.695, 7.771], [8.926, 0.301, 9.835], [2.43, 9.941, 7.396], [9.556, 5.094, 11.93], [3.281, 8.51, 17.706], [8.789, 7.854, 18.094], [4.047, 3.313, 15.1], [6.952, 8.4, 25.322], [7.345, 1.928, 18.318], [1.731, 7.216, 19.454], [3.454, 8.403, 25.324], [10.406, 4.734, 21.642], [6.648, 0.12, 19.266], [8.791, 0.584, 21.247], [10.237, 7.222, 20.942], [5.199, 5.998, 23.319], [3.372, 7.196, 21.283], [5.312, 8.216, 20.122], [5.197, 2.0, 24.896], [10.45, 5.962, 25.28], [1.701, 8.722, 23.51], [3.451, 3.148, 25.333], [5.596, 2.38, 19.845], [6.948, 0.707, 25.266], [10.817, 9.328, 17.603], [3.451, 9.837, 23.79], [1.693, 0.752, 23.31], [6.953, 9.838, 23.793], [5.197, 0.747, 23.31], [0.578, 6.655, 17.062], [10.452, 9.842, 23.796], [10.452, 8.405, 25.328], [8.417, 2.14, 20.062], [5.202, 8.72, 23.504], [8.701, 0.751, 23.314], [5.202, 7.254, 24.9], [1.682, 0.769, 21.227], [10.268, 3.332, 19.792], [1.698, 2.0, 24.9], [2.634, 4.009, 16.255], [6.946, 3.148, 25.323], [3.878, 3.535, 19.726], [8.664, 5.863, 21.276], [1.75, 5.862, 21.08], [8.704, 7.254, 24.901], [5.232, 0.896, 14.644], [6.949, 4.588, 23.799], [3.45, 4.589, 23.806], [5.247, 6.289, 21.172], [6.861, 3.744, 17.495], [1.702, 7.256, 24.905], [10.449, 0.709, 25.271], [8.424, 8.222, 15.079], [10.596, 2.013, 21.281], [3.766, 8.797, 15.282], [10.451, 4.592, 23.807], [8.704, 6.0, 23.318], [3.316, 8.663, 19.813], [10.477, -0.492, 21.736], [1.04, 8.103, 15.056], [8.702, 3.474, 23.513], [8.705, 8.723, 23.508], [3.282, 1.962, 20.888], [3.451, 5.961, 25.276], [7.328, 6.925, 20.2], [3.447, 0.706, 25.261], [1.7, 3.475, 23.518], [6.954, 5.958, 25.271], [7.116, 5.408, 18.486], [6.775, 4.256, 14.906], [5.196, 3.471, 23.508], [8.699, 2.002, 24.9], [10.448, 3.151, 25.332], [5.108, 0.678, 20.813], [3.467, -0.512, 21.609], [1.697, 6.003, 23.322], [0.743, 3.235, 16.056], [3.105, 7.287, 11.928], [8.508, 5.68, 16.914], [2.569, 0.68, 16.578], [9.031, 4.013, 15.864], [6.887, 4.99, 21.762], [6.943, 8.721, 18.76], [10.518, 8.434, 19.328], [1.59, 9.794, 19.823], [0.699, 1.659, 18.771], [2.719, 7.249, 16.044], [6.317, 7.136, 17.789], [10.42, 0.472, 15.346], [9.73, 5.42, 14.772], [9.783, 7.482, 15.951], [3.555, 4.773, 21.541], [5.959, 2.556, 15.061], [2.343, 5.665, 14.928], [3.311, 3.164, 17.916], [8.238, 2.269, 15.378], [5.346, 5.564, 12.493], [7.098, 0.517, 11.836], [3.316, 5.738, 17.193], [8.803, 9.517, 19.897], [8.654, 0.586, 17.541], [5.703, 1.563, 17.003], [8.012, 4.738, 12.316], [4.186, -0.06, 19.102], [10.655, 1.093, 16.992], [1.616, 4.324, 19.768], [8.786, 4.816, 19.568], [4.253, -0.132, 16.767]]}, "run_times": ["melt and quench of 2 cells with the learned potential PET-MAD, 64 runs (176 atoms): 2,322 to 5,152 s each on 4 vCPUs (AMD EPYC, Intel Xeon).", "r²SCAN relaxation, 127 runs (176 atoms): 468 to 9,899 s each on 16 vCPUs (AMD EPYC, Intel Xeon).", "HSE06 single point, 4 runs (176 atoms): 691 to 1,403 s each on 16 vCPUs (AMD EPYC, Intel Xeon)."]}